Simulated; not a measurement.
{"formula": "La6FeSn2S14", "space_group": "P3", "property": "piezoelectric response", "method": {"name": "r²SCAN, from the Berry phases and stresses of strained cells, the Born charges and the vibrations at Γ, at 0 K, with those charges from Berry phases, and with the electronic permittivity in HSE06, in its magnetic order and averaged over that order's domains", "program": "dft", "known_error": "In our tests of r²SCAN on three crystals like wurtzite, d₃₃ was 2 to 20% from the measured one, and a soft crystal's coefficients, or those whose electrons' and atoms' parts largely cancel, can be much further off; none of those tests was on a magnet."}, "notes": ["Perturbation theory here doesn't take r²SCAN with spin, so the electronic permittivity, on which k² and g rest in part, is HSE06's. In our tests HSE06's electronic permittivity was 5% below the measured one in MnO, and 7 to 25% below PBEsol+U's in four oxides.", "The coefficients are the independent ones of one structural domain, in Voigt's notation, with x along a and y in the plane of a and b. e is for a held strain, and d for a free crystal. Both change sign in the inverted crystal.", "The values leave out spin–orbit coupling.", "The remaining notes are on the crystal's structure and ground state.", "r²SCAN can choose the wrong magnetic order, or give one to a crystal that really has none."], "caution": "The crystal's structure or ground state is in some doubt; see the notes after the results.", "structure": {"cell": {"a": 10.328, "c": 6.065}, "sites": [["La", "3d", 0.1347, 0.3548, 0], ["La", "3d", 0.3567, 0.2232, 0.5001], ["Fe", "1a", 0, 0, 0.2815], ["Sn", "1b", "1/3", "2/3", 0.4216], ["Sn", "1c", "2/3", "1/3", 0.927], ["S", "1b", "1/3", "2/3", 0.8097], ["S", "1c", "2/3", "1/3", 0.3145], ["S", "3d", 0.0914, 0.2419, 0.5124], ["S", "3d", 0.0912, 0.5741, 0.2573], ["S", "3d", 0.2408, 0.1472, 0.0477], ["S", "3d", 0.5145, 0.0913, 0.7628]], "relaxed_in": "r²SCAN", "starting_structure": "a guess, made by putting other elements into a known structure and scaling its cell"}, "values": {"largest_longitudinal_e_C_per_m2": 1.33, "largest_longitudinal_d_pC_per_N": 49.1, "largest_shear_d_pC_per_N": 55.2, "size_of_hydrostatic_d_pC_per_N": 6.7, "largest_longitudinal_g_mV_m_per_N": 166, "largest_thickness_coupling_k2_percent": 11.1, "largest_shear_thickness_coupling_k2_percent": 17.6, "largest_clamped_film_e31f_C_per_m2": 1.5, "largest_harvesting_figure_GPa": 9.6, "e_C_per_m2": {"e11": 0.01, "e14": -0.02, "e15": 0.1, "e22": 0.03, "e31": 0.55, "e33": -1.33}, "d_pC_per_N": {"d11": 0.3, "d14": -0.7, "d15": 3.0, "d22": 0.8, "d31": 21.2, "d33": -49.1}, "elastic_constants_GPa": {"C11": 93.4, "C12": 43.3, "C13": 47.8, "C33": 68.3, "C44": 34.5, "C14": 2.6, "C15": -0.8}}, "ground_state": {"method": "r²SCAN", "program": "dft", "energy_above_hull_meV_per_atom": 1, "magnetic_order": "ferromagnetic", "kind_of_order_is_decided_in_this_method": false}, "notes_on_the_results": {"notes": ["The longitudinal e is largest in size along c, at −1.33 C/m². Of that, −0.10 comes from the electrons with the atoms held, and −1.23 from the atoms' shifts.", "A plate's most nearly longitudinal thickness vibration has a coupling k² of up to 11.1%, with the plate's normal along c. Along it, the static permittivity with the cell held is 23.5, and the stiffness against stretching is 68 GPa. A shear thickness vibration's k² is up to 17.6%, with the normal along (x, y, z) = (−0.07, 0.57, 0.82). Its motion is along (x, y, z) = (−0.09, 0.74, −0.66), with an e of 0.80 C/m² in size and a stiffness at zero field of 16.4 GPa. The static permittivity along that normal is 20.9.", "In a film that its substrate holds in the plane, the transverse coefficient e₃₁,f, which is the charge on its faces for a stretch in the plane, is up to 1.50 C/m² in size, with the film's normal along (x, y, z) = (0.00, −0.15, 0.99). With that normal, e₃₁,f is +1.50 C/m² for a stretch along (x, y, z) = (1.00, 0.07, 0.01), against +1.41 for one across that. Of the +1.50, +0.09 comes from the electrons with the atoms held, and +1.41 from the atoms' shifts, to which the vibration at 47 cm⁻¹ (80% La and 18% S, by kinetic energy) gives +0.73. The harvesting figure e₃₁,f²/ε is up to 9.6 GPa, with the normal along (x, y, z) = (0.00, −0.13, 0.99), where the film's relative permittivity is 26.5.", "In size, the largest longitudinal d is 49.1 pC/N, along c. The largest voltage coefficient g of a plate with electrodes on its faces, which is d over the free crystal's permittivity, both along its normal, is 166 mV m/N, along c. The largest shear coefficient of any cut is 55.2 pC/N in size, with the field along (x, y, z) = (0.00, 0.57, 0.82), and the shear in a plane that contains the field. The hydrostatic coefficient, which is the polarisation that an equal pressure on all sides gives, is 6.7 pC/N in size. For a field along the polar axis, in whichever sense gives the larger result, the least of the three principal strain coefficients is −23.3 pC/N.", "A comparison in PBEsol, with a U of 3.5 eV on Fe, on the crystal relaxed again, gave no result. Under a small strain the magnetic atoms' orbitals changed their filling, so the response couldn't be followed. That relaxation, and any run in PBEsol with phonons or Berry phases, count in this record's times, but not in its values.", "The remaining notes are on the crystal's structure and ground state.", "The magnetic order is undecided, since the lowest states are too close to rank with confidence.", "A distortion to a lower symmetry strains the crystal by up to 0.5% and shifts atoms by up to 0.05 Å, which is averaged out in the structure that is given.", "Without a U, the gap in r²SCAN of a compound with moments on an open d shell can be several times too narrow."]}, "run_times": {"this_property": ["r²SCAN finite-difference Γ-point phonons with their ground state (23 atoms, 45 k-points, spin-polarised): 95 min on 16 vCPUs (Intel Xeon).", "r²SCAN single point with Berry-phase polarisation, 152 runs (23 atoms, spin-polarised): from 52 s to 6.8 min (both of those: 96 k-points) on 16 vCPUs, summing to 5.7 h.", "HSE06 single point (23 atoms, 24 k-points, spin-polarised): 8.3 min on 16 vCPUs (Intel Xeon).", "HSE06 DFPT permittivity and Born charges with their ground state (23 atoms, 24 k-points, further k-points of its own for the field's response, spin-polarised): 18 min on 32 vCPUs (AMD EPYC).", "PBEsol+U single point, 2 runs (23 atoms, 24 k-points, spin-polarised): 33 to 42 s each on 16 vCPUs (Intel Xeon).", "PBEsol+U single point, 2 runs (23 atoms, 12 k-points, spin-polarised, light settings): 16 to 24 s each on 4 vCPUs (AMD EPYC).", "PBEsol+U search for the lowest filling of the orbitals, 2 runs (23 atoms, 8 k-points, spin-polarised, light settings): 18 to 32 s each on 4 vCPUs (AMD EPYC).", "PBEsol+U relaxation, 2 runs (23 atoms, spin-polarised): 68 s (24 k-points, 8 steps) and 2.2 min (96 k-points, 2 steps) on 16 vCPUs (Intel Xeon).", "PBEsol+U single point with band energies, 4 runs (23 atoms, 96 k-points, spin-polarised): from 91 s (bands at 17 k-points) to 3.1 min (bands at 34 k-points) on 16 vCPUs (Intel Xeon), summing to 8.9 min.", "PBEsol+U DFPT Γ-point phonons, permittivity and Born charges with their ground state (23 atoms, 36 k-points, 288-point k-mesh for the field's response in a reduced basis, spin-polarised): 56 min on 32 vCPUs (Intel Xeon).", "PBEsol+U single point with Berry-phase polarisation, 12 runs (23 atoms, 96 k-points, spin-polarised): 79 s to 2.6 min each on 16 vCPUs (AMD EPYC), summing to 21 min.", "Together these used 167 vCPU-hours."]}}